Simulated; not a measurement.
{"formula": "CaRh2In2", "space_group": "P4/mbm", "property": "Bader charges", "method": {"name": "r²SCAN, with Bader's analysis of the density", "program": "our DFT code", "known_error": "In our tests on over 100 crystals, our DFT code's and VASP's mean charges of an element differed by 0.01 e in the median, and by about 0.3 e at most, in perchlorates, where our DFT code's match a calculation with all the electrons."}, "notes": ["A Bader charge is not an oxidation state: in a salt it's usually smaller, and in an alloy it also counts how the atoms share the space.", "Our own script averages the atoms' charges, and gives any maximum of the density on a bond between two like atoms of a non-metal or metalloid to those atoms.", "Electrons between the atoms, as in an electride, count as an atom's unless the density has a maximum there."], "caution": "The crystal's structure or ground state is in some doubt; see the notes after the results.", "structure": {"cell": {"a": 7.866, "c": 3.077}, "sites": [["Ca", "2a", 0, 0, 0], ["Rh", "4h", 0.1656, 0.6656, 0.5], ["In", "4g", 0.3682, 0.8682, 0]], "relaxed_in": "r²SCAN", "starting_structure": "a calculated one from the Alexandria database"}, "values": {"mean_charges_e": {"Ca": 1.32, "Rh": -0.99, "In": 0.33}, "mean_basin_volumes_Å3": {"Ca": 13.7, "Rh": 22.8, "In": 18.0}}, "ground_state": {"method": "r²SCAN", "program": "our DFT code", "energy_above_hull_meV_per_atom": 63, "magnetic_order": "none"}, "notes_on_the_results": {"notes": ["The remaining notes are on the crystal's structure and ground state.", "Another structure of this formula, one from Alexandria in space group P4/mbm too but with its atoms arranged differently, lies 51 meV per atom below the crystal."]}, "run_times": {"this_property": ["Our DFT code, r²SCAN single point with Bader charges (10 atoms, 450 k-points): 41 s on 4 vCPUs (Intel Xeon)."]}}